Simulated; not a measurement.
{"formula": "LaZn", "space_group": "Cmcm", "property": "optical response and colour of a metal", "method": {"name": "r²SCAN", "program": "dft", "known_error": "In our tests on 21 metals, its reflectance near 633 nm missed the measured one by 4 percentage points in the median, but by 19 to 28 in copper, TiN and AuAl₂, and in an earlier test by 38 in VN."}, "notes": ["The spectrum is that of independent particles, without local fields or spin–orbit coupling. The free electrons' damping isn't calculated, but taken as 0.1 eV. The transitions between bands are smeared by 0.1 eV, and their lifetimes, which would smooth peaks and dips, are left out.", "A reflectance is a flat surface's at normal incidence, and the colour is that of its mirror reflection in daylight. They and ε are means over polarisations. The film is free-standing and has that mean ε, and the sunlight is AM1.5G. The sphere is far smaller than the wavelength, and a value for a range is a mean over photon energy.", "These are the figures of the magnetic order that is given, and can change much with that order. The plasma energy and colour can be far off if the moments are false. r²SCAN misplaces the f levels of La, so the transitions from or to them are unreliable.", "The lowest plasmon is taken as the first energy at which ε₁ rises through zero with an ε₂ under 2, or under 5 if that zero is sharp. The strongest peak of energy loss can lie far higher. Over 8 eV ε₁ often grazes zero, so the plasmon can be many eV wide, and another zero could have counted. Its energy hasn't been tested against measurement."], "caution": "The crystal's structure or ground state is in some doubt; see the notes after the results.", "structure": {"cell": {"a": 3.829, "b": 12.353, "c": 4.553}, "sites": [["La", "4c", 0, 0.1508, 0.25], ["Zn", "4c", 0, 0.4405, 0.25]], "relaxed_in": "r²SCAN", "starting_structure": "a calculated one from the Alexandria database"}, "values": {"unscreened_plasma_energy_of_free_electrons_eV": 3.48, "least_unscreened_plasma_energy_over_polarisations_eV": 2.6, "polarisation_of_plasmon_and_onset": "along a", "lowest_plasmon_eV": 11.75, "interband_onset_eV": null, "reflectance_percent": {"450 nm": 64, "550 nm": 66, "633 nm": 67, "650 nm": 67}, "permittivity_at_633_nm": {"ε1": -12, "ε2": 20}, "interband_ε2": {"0.5 eV": 64, "0.75 eV": 53, "1 eV": 41, "1.25 eV": 32, "1.5 eV": 33, "2 eV": 19, "3 eV": 5.6, "5 eV": 6.0}, "plasmonic_quality_−ε1/ε2_at_633_nm": 0.59, "colour_CIELAB": {"L*": 85, "a*": 0, "b*": 2, "C*": 2}, "sunlight_absorbed_by_an_opaque_piece_percent": 35, "daylight_through_a_10_nm_film_percent": 26, "width_of_hyperbolic_range_eV": 0.0, "absorption_of_a_small_sphere_in_water_um2_per_um3": {"400 to 700 nm": 24, "700 to 1350 nm": 4.2}, "mean_interband_ε2_from_800_to_2500_nm": 43}, "ground_state": {"method": "r²SCAN", "program": "dft", "energy_above_hull_meV_per_atom": 41, "magnetic_order": "ferromagnetic", "kind_of_order_is_decided_in_this_method": false}, "notes_on_the_results": {"notes": ["The free electrons' plasma energy is 3.48 eV (4.1 along a, 2.6 along b and 3.5 along c). The plasmon is given for light polarised along a, where the crystal conducts best. With the transitions between bands, the lowest plasmon lies at 11.75 eV, where that polarisation's ε₁ rises through zero and ε₂, with the free electrons' part, is 0.43.", "Up to 8 eV, the mean ε₂ of the transitions between bands has a local peak of 6.5 at 3.8 eV. For light polarised along a, the ε₂ of the transitions between bands is already over 1 at 0.3 eV, the lowest energy that is looked at, so no onset is given. A clear window, in which it stays under 1 just above the plasmon, is looked for only where the plasmon lies under 5 eV.", "Between 0.5 and 5 eV, a small sphere of it in water absorbs with its most prominent peak at 3.21 eV, where its cross-section for each volume is 64 μm² per μm³ and ε is −2.9 + 4.0i for the polarisation that absorbs most. By 5 eV that cross-section has risen further, to 80. The sphere's plasmon needs ε₁ near −3.5 and a small ε₂.", "From 3.87 eV to 5.15 eV, ε₁ is negative for one polarisation and positive for another, and that is the widest of several such stretches. But to count as hyperbolic it has to be larger in size than ε₂ in both, and no such range is 0.05 eV wide. Within that stretch it comes nearest at 4.16 eV, where ε is −2.6 + 5.1i along a, −0.85 + 6.2i along b and 1.1 + 5.7i along c.", "The remaining notes are on the crystal's structure and ground state.", "The crystal lies 41 meV per atom above another structure of this formula, a measured one (COD 9008827) in space group Pm-3m.", "The magnetic order is undecided, since the lowest states are too close to rank with confidence. DFT often gives a metal weak moments that the real one lacks, so this one's may not be real."]}, "run_times": {"this_property": ["r²SCAN single point with independent-particle optics (4 atoms, 1,944 k-points, 79 bands, k·p interpolation between the k-points, spin-polarised): 44 s on 16 vCPUs (AMD EPYC)."]}}